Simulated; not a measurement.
{"formula": "Sc3PtZn", "space_group": "Cmcm", "property": "altermagnetism and spin splitting", "method": {"name": "r²SCAN", "program": "dft", "known_error": "Its classing of a given order agreed with a second analysis for all 137 antiferromagnets in our tests, so it is as sure as the calculated order and structure."}, "notes": ["The values leave out spin–orbit coupling.", "The remaining notes are on the crystal's structure and ground state.", "r²SCAN can give a metal moments that are too large, or that the real one lacks, and can choose the wrong order."], "caution": "The crystal's structure or ground state is in some doubt; see the notes after the results.", "structure": {"cell": {"a": 4.677, "b": 17.65, "c": 4.678}, "sites": [["Sc", "4c", 0, 0.0634, 0.25], ["Sc", "4c", 0, 0.2498, 0.25], ["Sc", "4c", 0, 0.4354, 0.25], ["Pt", "4c", 0, 0.6593, 0.25], ["Zn", "4c", 0, 0.8465, 0.25]], "relaxed_in": "r²SCAN", "starting_structure": "a calculated one from the Alexandria database"}, "values": {"is_altermagnet": false, "largest_spin_moment_within_a_sphere_μB": 0.34}, "ground_state": {"method": "r²SCAN", "program": "dft", "energy_above_hull_meV_per_atom": 88, "magnetic_order": "antiferromagnetic", "kind_of_order_is_decided_in_this_method": false}, "notes_on_the_results": {"notes": ["In the calculated order, spins are parallel out to 5.71 Å, and opposed in all of the Sc1–Sc3 pairs at 6.56 Å and in none of the Sc1–Sc1 pairs at 6.62 Å. An element's sites are numbered as they come in the structure. The real crystal's pattern can be another.", "It isn't an altermagnet, since a translation takes one spin's atoms to the other's, which makes the two spins' bands the same at every k-point. None of the orders that were searched is one.", "The remaining notes are on the crystal's structure and ground state.", "The magnetic order is undecided, since the lowest states are too close to rank with confidence."]}}